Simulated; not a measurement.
{"formula": "SrAg2CrF8", "space_group": "P2/m", "property": "lattice thermal conductivity", "of": {"temperature_K": 300}, "method": {"name": "harmonic phonons by finite displacements in r²SCAN+U", "program": "Our DFT code for the forces and phonopy 4.13 for the interpolation, with our own scripts for the force constants and sums", "known_error": "In our tests of r²SCAN, 11 of 136 crystals with a measured structure had an imaginary mode, and in 7 crystals whose lowest mode was at 20i to 73i cm⁻¹, VASP's lay within 9 cm⁻¹ of it."}, "notes": ["The electrons are smeared by 0.15 eV, which weakens any anomaly that comes from the Fermi surface.", "r²SCAN can invent an imaginary mode in a magnetic metal: in our test it gave a stable ferromagnet (hcp Co) a large one, in two programs.", "The k-points can move a metal's low modes far: in our tests a denser mesh raised one by half in one metal, and made a large imaginary one real in another.", "Wavevectors q are in the reciprocal axes of the conventional cell.", "The remaining notes are on the crystal's structure and ground state.", "r²SCAN+U can choose the wrong magnetic order, or give one to a crystal that really has none."], "caution": "The crystal's structure or ground state is in some doubt; see the notes after the results.", "structure": {"cell": {"a": 4.473, "b": 7.099, "c": 5.353, "beta": 96.65}, "sites": [["Ag", "2i", 0, 0.2603, 0], ["Sr", "1g", 0.5, 0, 0.5], ["Cr", "1h", 0.5, 0.5, 0.5], ["F", "2m", 0.0156, 0, 0.2425], ["F", "2n", 0.1297, 0.5, 0.2826], ["F", "4o", 0.3945, 0.2987, 0.7114]], "relaxed_in": "r²SCAN+U (U = 1 eV on Cr)", "starting_structure": "a calculated one from the Alexandria database"}, "values": {"conductivity_W_per_m_K": null}, "ground_state": {"method": "r²SCAN+U", "program": "our DFT code", "energy_above_hull_meV_per_atom": 48, "magnetic_order": "ferrimagnetic", "kind_of_order_is_decided_in_this_method": false}, "notes_on_the_results": {"notes": ["No conductivity was calculated, since the Boltzmann equation needs every phonon to be real.", "There are imaginary modes at 1 of the 8 wavevectors that were calculated. The lowest calculated mode is 32i cm⁻¹ at q = (0, 1/2, 0). It has 54% of its kinetic energy on Ag, 28% on Sr and 18% on F. F moves furthest. So the crystal, as calculated, would distort at 0 K, unless zero-point motion prevents it. Heat can make such a structure stable, which harmonic phonons can't show.", "The remaining notes are on the crystal's structure and ground state.", "The magnetic order is undecided, since the lowest states are too close to rank with confidence.", "The crystal comes out as a metal with its U, which suits insulators: a U favours moments, and an order of charges or orbitals that would open a gap can be missed."]}, "run_times": {"this_property": ["Our DFT code, r²SCAN+U single point, 140 runs (spin-polarised): from 29 s (12 atoms, 384 k-points) to 9.0 min (24 atoms, 448 k-points) on 16 vCPUs, summing to 6.9 h.", "phonopy, phonon spectrum and thermal properties from given force constants (12 atoms): 2 s on 4 vCPUs (AMD EPYC).", "phonopy, phonon density of states from given force constants (12 atoms): 2 s on 4 vCPUs (AMD EPYC).", "Together these used 110 vCPU-hours."]}}